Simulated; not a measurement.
{"formula": "AgGaTe2", "space_group": "P-4m2", "property": "a calculation that gave no result", "of": {"calculation": "an absorption spectrum with spin–orbit coupling", "settings": {"gap": "HSE06", "wavelength": 589, "thickness": 500}}, "method": {"name": "an absorption spectrum with spin–orbit coupling, for the crystal as relaxed in r²SCAN+rVV10", "program": "dft"}, "notes": ["The remaining notes are on the crystal's structure and ground state.", "The ground state's two gaps alone don't show whether spin–orbit coupling has inverted the bands.", "r²SCAN+rVV10 puts Cu's and Ag's filled d levels too high, so such a compound's gap is typically 0.6 to 1.1 eV too narrow, and can close."], "structure": {"cell": {"a": 4.306, "c": 6.51}, "sites": [["Ag", "1a", 0, 0, 0], ["Ga", "1c", 0.5, 0.5, 0.5], ["Te", "2g", 0, 0.5, 0.262]], "relaxed_in": "r²SCAN+rVV10", "starting_structure": "a calculated one from the Materials Project"}, "ground_state": {"method": "r²SCAN+rVV10", "program": "dft", "energy_above_hull_meV_per_atom": 32, "magnetic_order": "none"}, "notes_on_the_results": {"notes": ["With spin–orbit coupling r²SCAN's bands have no gap, against 0.12 eV without it, and a metal's spectrum with the coupling hasn't been set up here.", "The remaining notes are on the crystal's structure and ground state.", "The crystal lies 32 meV per atom above another structure of this formula, a measured one (COD 1509354) in space group I-42d."]}, "run_times": {"this_calculation": ["r²SCAN single point, 2 runs (4 atoms): 5 s (72 k-points) and 10 s (288 k-points) on 4 vCPUs (AMD EPYC).", "r²SCAN single point with band energies, 3 runs (4 atoms, 245 k-points): from 5 s (bands at 3 k-points) to 17 s (bands at 123 k-points) on 4 vCPUs (AMD EPYC), summing to 30 s.", "r²SCAN+SOC single point with band energies (4 atoms, 128 k-points, with a search for the band edges over many further k-points): 20 s on 16 vCPUs (AMD EPYC).", "Together these used 8.3 vCPU-minutes."]}}